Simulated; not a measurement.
{"formula": "AcMnPtO6", "space_group": "P312", "property": "band gap", "method": {"name": "HSE06, without phonons or spin–orbit coupling", "program": "The DFT code, with its own PAW data", "known_error": "In our tests on 44 magnetic insulators of 3d metals, HSE06 missed the measured gap, mostly an edge of absorption, by 0.7 eV on average, and was usually too wide."}, "notes": ["HSE06 with spin–orbit coupling isn't set up here for magnets.", "Spin–orbit coupling, which is left out, may change this gap.", "The remaining notes are on the crystal's structure and ground state.", "Without a U, r²SCAN can turn an insulating oxide or halide with moments into a metal.", "r²SCAN can give a metal moments that are too large, or that the real one lacks, and can choose the wrong order."], "caution": "Some of these results are doubtful; see the notes after them.", "structure": {"cell": {"a": 5.126, "c": 5.343}, "sites": [["Mn", "1a", 0, 0, 0], ["Pt", "1c", "1/3", "2/3", 0], ["Ac", "1f", "2/3", "1/3", 0.5], ["O", "6l", 0.0368, 0.3201, 0.2003]], "relaxed_in": "r²SCAN", "starting_structure": "a calculated one from the Alexandria database"}, "values": {"band_gap_eV": 0.54, "gap_type": null, "least_direct_gap_eV": null, "band_gap_with_spin_orbit_eV": null}, "ground_state": {"method": "r²SCAN", "program": "dft", "energy_above_hull_meV_per_atom": 56, "band_gap_eV": 0.0, "band_gap_with_spin_orbit_eV": 0.0, "magnetic_order": "ferrimagnetic"}, "notes_on_the_results": {"notes": ["By itself the majority spin has a gap of 0.54 eV, and the minority spin one of 3.77.", "The band edges were sought over the whole zone, but the least direct gap wasn't.", "HSE06's state is the lowest that the DFT code found in a search among other orbitals, spin states and valences, in the ground state's cell and magnetic order.", "It lies 17 meV per atom below the state that HSE06 reaches without a search, which has no gap.", "Its electrons have less symmetry than the structure, which wasn't relaxed in that state.", "A distortion would probably widen the gap.", "The search can miss a lower state, and doesn't try orders of the charges or orbitals that need a larger cell.", "The gap is from a k-mesh of 135 points, and changes by under 1% on one of 336.", "HSE06 can hold up moments and open a false gap in a compound of a 4d or 5d metal that is really a metal, as many ruthenates and molybdates are.", "The structure was relaxed as a metal's, since r²SCAN leaves it no gap.", "The remaining notes are on the crystal's structure and ground state.", "The Mn ions lie on a symmetry axis and, by a rough count from the net moment, may have their d level partly filled. Uniform strains that split it led to no clearly lower state, but no run started from a Jahn–Teller distortion that alternates from ion to ion. So r²SCAN could have missed a gap that needs such a distortion, or an order of the orbitals or charges.", "Spin–orbit coupling takes the ground state's density of states at the Fermi level from 0.43 to 0.27 per eV per atom."]}, "run_times": {"this_property": ["HSE06 single point (9 atoms, 135 k-points, spin-polarised): 2.4 min on 16 vCPUs (Intel Xeon).", "HSE06 search for a lower state of the electrons (9 atoms, 135 k-points, spin-polarised): 27 min on 16 vCPUs (Intel Xeon).", "HSE06 single point with a search for the band edges (9 atoms, 135 k-points, spin-polarised): 95 s on 16 vCPUs (Intel Xeon).", "HSE06 single point with a search for the band edges, on a denser k-mesh (9 atoms, 336 k-points, spin-polarised): 3.7 min on 16 vCPUs (Intel Xeon).", "Together these used 9.3 vCPU-hours."]}}